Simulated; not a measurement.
{"property": "XPS core-level shifts at a defect", "host": "monoclinic ZrO₂", "formula": "ZrO2", "space_group": "P2_1/c", "defect": "C on a site of O next to an interstitial H", "symbol": "C_O–H_i(+1)", "charge": 1, "series": ["Core-level shifts of C in monoclinic ZrO₂", "Core-level shifts of the host's atoms around a guest on a site of O next to an interstitial H in monoclinic ZrO₂"], "method": "Every value is calculated by DFT, and not measured, in the plane-wave PAW program VASP 6.6.1. The cell has 144 sites, on a lattice from r²SCAN in our DFT code, with one mean-value k-point, a cutoff of 410 eV and the PAW files C, H, O and Zr_sv. The start is the lowest state of this charge in an earlier search of many sites, shapes and spins, in r²SCAN and HSE06. Its relaxation is in the meta-GGA r²SCAN, as a closed shell. That state's bonds, charges and core levels are used to choose at most three atoms, within 5.5 Å of the defect. On that structure, r²SCAN, the screened hybrid HSE06 and the GGA PBEsol give each one's binding energy as the difference of two total energies (ΔSCF), without and with a whole core hole. Its electron leaves the cell, the valence electrons relax, and the atoms and the other core electrons are held. The hole has no spin, and there is no spin–orbit coupling. Such an energy holds a constant of the PAW file, so only its shift is given, from a reference in the same supercell. Our own code aligns each cell with the perfect one by its far atoms' core levels, and takes out the potential of a charged defect's images, as Kumagai and Oba's point charges (Phys. Rev. B 89, 195205) in the crystal's calculated static permittivity. Bader charges are from critic2, with the smooth valence density summed in the whole density's basins, so they can differ from all-electron ones. The warm-ups start from neutral atoms' density, which in a charged cell draws a harmless warning from VASP's mixer (BRMIX).", "definitions": "A positive shift is to a higher binding energy. It's that between two peaks of one sample, with one Fermi level, in the limit of few defects. A defect that moves the Fermi level also moves all the peaks together, which isn't counted. A charged defect's own potential is counted, with no screening by free carriers or by a nearby defect of the other sign. The initial-state part is from the Kohn–Sham core level in the ground state, and the screening part is the rest, which is negative where the electrons screen the hole better than at the reference. The final state is the one that an SCF with a closed shell reached, and there are no satellites, widths or intensities. Few atoms lie beside a dilute defect, so a shift doesn't show that its peak could be seen. A small v is a vacancy.", "lab_check": "This method missed its lab check, whose mark was a mean miss of 25%. On 36 shifts of a host's atom with one or two known bonds changed, r²SCAN's mean miss was 0.63 eV, or 56% of the measured shifts' mean size (59% in HSE06 and 52% in PBEsol). Of the 34 that were measured at 0.3 eV or more, it gave 33 the right sign and 1 almost no shift, but it gave the smaller shift of Si–H in silicon the wrong sign. All are lines of O, C, Si, Ge or As, so no metal's line was checked, and none was measured at a lone defect in a bulk crystal. They are of the same bond at a surface, at an interface or in a film, where its strain, screening and charge differ. Our shift was too large in 13 of the 14 where our defect was charged (mostly O–H), and too small in 15 of the 22 where it was neutral. On 6 shifts between two forms of a guest, mostly in heavily doped or implanted samples, r²SCAN's mean miss was 2.55 eV (89%), with every sign right. Most of that miss is from two shifts in SiO₂ between forms of opposite charge, which it made about 2.5 times too large.", "known_error": "In our tests in r²SCAN, a cell about twice as large moved 35 shifts at 16 charged defects by a mean 0.02 eV (1.5% of their mean size) and at most 0.08, and 12 shifts at 6 neutral ones by a mean 0.04 eV (6%) and at most 0.15, at a deep defect in silicon. A cutoff of 600 eV with harder PAW files for the light elements moved 20 shifts by a mean 0.01 eV (0.7%). Like atoms' core levels in the perfect cells differ by up to 0.04 eV, and mostly by under 0.01, so a shift of under 0.1 eV means little. Searching 61 defects again, with three times the random moves, found a lower state at 7 of their 183 stable charges (4%).", "notes": ["H has no core level."], "lines": [{"line": "C 1s", "atom": "C2", "which": "the defect's own C", "neighbours_in_r²SCAN": "1 H at 1.09 Å, 1 O at 1.50 Å and 3 Zr at 2.20 to 2.83 Å", "Bader_charge_in_r²SCAN_e": -0.46, "against": "the line of C_i(+4) in the same crystal", "note": "With the hole in the reference the lowest empty level lies only 0.03 eV in r²SCAN and 0.03 eV in PBEsol above the highest filled one, at this k-point. So some charge may have fallen towards that hole, or another final state may lie close by, and this shift is less sure.", "shift_eV": {"r²SCAN": -8.51, "HSE06": -8.94, "PBEsol": -7.89}, "agreement_between_methods": "The three methods agree on the sign. They span 1.05 eV, or 12% of their mean size.", "parts_in_r²SCAN_eV": {"initial_state": -7.5, "screening": -1.01}, "alignment_and_images_included_in_r²SCAN_eV": -0.53, "reference_sites_in_r²SCAN": [{"neighbours": "3 O at 1.28 to 1.29 Å and 3 Zr at 2.48 to 2.87 Å", "Bader_charge_e": 2.27}]}, {"line": "Zr 3d", "atom": "Zr6", "which": "the Zr whose bonds the defect changes most, or one of several such, which is on or near a site of its own, 2.2 Å from the nearest part of the defect", "neighbours_in_r²SCAN": "6 O at 2.08 to 2.23 Å and 1 C at 2.20 Å", "Bader_charge_in_r²SCAN_e": 2.5, "against": "the line of Zr in the perfect crystal", "shift_eV": {"r²SCAN": -0.62, "HSE06": -0.68, "PBEsol": -0.56}, "agreement_between_methods": "The three methods agree on the sign. They span 0.12 eV, or 19% of their mean size.", "parts_in_r²SCAN_eV": {"initial_state": -0.35, "screening": -0.27}, "alignment_and_images_included_in_r²SCAN_eV": 0.17, "reference_sites_in_r²SCAN": [{"neighbours": "7 O at 2.05 to 2.27 Å", "Bader_charge_e": 2.66}]}, {"line": "O 1s", "atom": "O3", "which": "the O whose bonds the defect changes most, or one of several such, which is on or near a site of its own, 1.5 Å from the nearest part of the defect", "neighbours_in_r²SCAN": "1 C at 1.50 Å and 3 Zr at 2.18 to 2.23 Å", "Bader_charge_in_r²SCAN_e": -1.2, "against": "the line of O on the same kind of site in the perfect crystal", "shift_eV": {"r²SCAN": 1.9, "HSE06": 1.93, "PBEsol": 1.89}, "shift_from_the_mean_line_of_all_its_sites_eV": {"r²SCAN": 1.67, "HSE06": 1.68, "PBEsol": 1.67}, "agreement_between_methods": "The three methods agree on the sign. They span 0.04 eV, or 2% of their mean size.", "parts_in_r²SCAN_eV": {"initial_state": 1.78, "screening": 0.12}, "alignment_and_images_included_in_r²SCAN_eV": 0.18, "reference_sites_in_r²SCAN": [{"share": 0.5, "neighbours": "4 Zr at 2.15 to 2.27 Å", "Bader_charge_e": -1.36, "shift_from_the_mean_eV": 0.22}, {"is_this_atom's": true, "share": 0.5, "neighbours": "3 Zr at 2.05 to 2.16 Å", "Bader_charge_e": -1.3, "shift_from_the_mean_eV": -0.22}]}], "structure_in_r²SCAN": {"shape": "One H lies between the sites, with 1 C at 1.09 Å, 4 O at 2.07 to 2.42 Å and 1 Zr at 2.37 Å. One C lies between the sites, with 1 H at 1.09 Å, 1 O at 1.50 Å and 3 Zr at 2.20 to 2.83 Å. A 3-fold site of O is empty, 1.70 Å from the H and 1.04 Å from the C. Those two atoms are 1.09 Å apart. The empty site of O is of kind 2 of 2, which has 3 Zr at 2.05 to 2.16 Å in the perfect crystal.", "largest_force_eV_per_Å": 0.03, "triplet_above_the_closed_shell_at_this_structure_and_k_point_eV": 2.49, "nearest_and_most_shifted_atoms": {"columns": "atom, x, y and z (Å from the defect's middle), Bader charge (e), and initial-state shift (eV; C 1s, O 1s and Zr 3d) from its own site in the perfect crystal, or for one of the defect's own atoms from its reference", "rows": ["H1 0.489 -0.610 -0.415 -0.07 –", "C2 -0.191 0.234 -0.307 -0.46 -7.50", "O3 -0.080 0.986 -1.606 -1.20 +1.78", "O4 2.019 -1.816 -1.218 -1.36 +0.19", "Zr5 -2.130 -0.728 0.339 +2.57 -0.21", "Zr6 1.001 2.049 0.026 +2.50 -0.35", "Zr7 0.501 -0.331 2.701 +2.63 +0.28", "O8 -0.942 -2.392 -0.229 -1.29 -0.06", "Zr9 1.349 -0.328 -2.609 +2.66 +0.41", "O10 1.518 -1.825 1.401 -1.36 +0.23", "O11 -1.239 -1.289 2.225 -1.31 +0.26", "O12 1.915 0.864 1.645 -1.37 +0.40", "O13 2.489 0.804 -1.023 -1.36 +0.15", "O14 -0.702 1.232 3.267 -1.31 +0.21", "O15 -2.780 0.796 -0.989 -1.34 +0.17", "Zr16 3.117 -0.714 0.410 +2.66 +0.27", "Zr17 -1.667 2.365 -2.168 +2.66 +0.29", "O18 2.004 3.469 -1.240 -1.35 +0.31", "O19 1.132 -1.766 4.048 -1.34 +0.35", "O20 -3.172 3.465 -1.202 -1.35 +0.30"]}, "references": {"C_i(+4)": "One C lies between the sites, with 3 O at 1.28 to 1.29 Å and 3 Zr at 2.48 to 2.87 Å."}, "primitive_cell_Å": ["5.1534 0.0000 -0.0098", "0.0000 5.2249 0.0000", "-0.8617 0.0000 5.2606"], "supercell_matrix": [[-1, -2, -1], [1, -2, 1], [-2, 1, 1]], "nearest_image_Å": 12.5}, "run_times": ["r²SCAN relaxation in VASP, with core levels and a triplet's single point, 2 runs (145 atoms): 549 to 816 s each on 16 vCPUs (AMD EPYC).", "r²SCAN relaxation of the perfect cell in VASP, with core levels and Bader charges (144 atoms): 405 s on 16 vCPUs (AMD EPYC).", "r²SCAN single point in VASP, and its Bader charges in critic2, 3 runs (144 to 145 atoms): 186 to 344 s each on 16 vCPUs (AMD EPYC).", "r²SCAN single points without a core hole and with each, in VASP, from a semilocal warm-up, 4 runs (144 to 145 atoms): 577 to 1,001 s each on 16 vCPUs (AMD EPYC, Intel Xeon).", "HSE06 single point without a core hole, in VASP, from a semilocal warm-up, 3 runs (144 to 145 atoms): 1,304 to 1,571 s each on 16 vCPUs (AMD EPYC, Intel Xeon).", "HSE06 single point with a core hole, in VASP, from a semilocal warm-up, 7 runs (144 to 145 atoms): 709 to 1,860 s each on 16 vCPUs (AMD EPYC, Intel Xeon).", "PBEsol single points without a core hole and with each, in VASP, from a semilocal warm-up, 4 runs (144 to 145 atoms): 239 to 523 s each on 16 vCPUs (AMD EPYC).", "PBEsol single point without a core hole, in VASP, from a semilocal warm-up (144 atoms): 140 s on 16 vCPUs (AMD EPYC)."]}